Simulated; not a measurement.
{"step": "NH3* → NH2* + H*", "covered_by": "chd*, 3 in the cell, or 1.9 a nm²", "abbreviations": {"chd": "1,3-cyclohexadiene, C6H8"}, "face": "Ru(0001)", "about": "Part of a network of reactions for the thermal atomic layer deposition of Ru on itself. The slab was cut from the crystal at rev-vdW-DF2's lattice (a = 2.711, c = 4.276 Å), and is 6.4 Å thick, with its lowest 50% of atoms held. In rev-vdW-DF2's tests of this slab with Cl, CO and an adatom, a finer k-mesh than the energies' moved an energy of adsorption by up to 0.01 eV (0.5%), a wider cell (where the site was the same) by 0.01 eV (0.6%), and more held layers by 0.07 eV (3.3%), where the percentages are of those energies' mean size.", "method": "Plane-wave PAW DFT in our DFT code. rev-vdW-DF2 made the structures and vibrations, from starts that learned potentials proposed, and r²SCAN+rVV10, optB88-vdW and RPBE are single points on those structures. optB88-vdW is close kin to rev-vdW-DF2, so their agreement shows little. RPBE has no dispersion, so it binds large fragments too weakly, to the slab and to each other. A star marks what is adsorbed. Energies are electronic, with no zero-point energy unless they say so. PET-MAD ran with D3 dispersion. The slab is Ru100, with its lowest 50 atoms held, in a cell of 1.59 nm² by 25 Å, with a dipole correction. Its k-mesh is 2×2 shifted for structures and 3×3 shifted for energies, which are extrapolated from a Gaussian smearing of 0.2 eV. Each energy had a search for lower electronic states. rev-vdW-DF2's also tested for a magnet, and the other methods have spin only where it found one. In a bond or a structure the slab's atoms are marked (s) and the layer's (l), and z is from the slab's highest atom under the layer alone. Atoms count as bonded within 1.22 times the sum of their covalent radii plus 0.1 Å, and hollows of different stacking aren't told apart. Wavenumbers are with the slab held still, so by the reduced mass the stretch of a bond to one of its atoms is too low, by up to about half where that atom is much the lighter. The layer is held still too, so the stretch of a heavy atom's bond to one of its light atoms can be several times too low. The layer's copies are spectators, and whatever the equation names is added to them. Every structure has that same count, which stay whole on the slab but are arranged anew, and its energy is taken against the layer alone, as its own search arranged it, which needn't be the lowest way. What is added can squeeze the spectators into the rest of a small cell, which can cost more than on a wide face at this coverage. Only a metal atom that is added, bare or in a complex, may bond to spectators, and not if one of its ligands is their like. Any other bond to one counts as another species, and so as another step. Whether such a layer would form, or last at a process's temperature, isn't tested here. Each reactant and product is at its lowest found, in a cell of its own with the whole layer.", "the_layer_alone_in_rev-vdW-DF2": {"copies_by_their_bonds": {"C to 1 Ru (×3); C to 2 Ru; H to 1 Ru": 3}}, "search": "The learned potential PET-MAD began 18 scans and 40 guesses with the bonds half made, tried tops in 112 further arrangements of the spectators, and refined the lowest. DFT tried 3 of its lowest paths, and a lower one may exist. Moves between sites, of the spectators too, are taken to be faster than the step.", "known_errors": ["Against 15 barriers of small molecules on Ru, Rh, Ir and NiAl, derived from measurements (three are those of functionals that match molecular beams, one of them RPBE), the mean absolute error was 0.41 eV (46% of the mean size) in rev-vdW-DF2, 0.50 (55%) in r²SCAN+rVV10, 0.35 (39%) in optB88-vdW and 0.16 (18%) in RPBE. On average rev-vdW-DF2 put the 7 from the gas 0.56 eV (77%) too low, the 5 splittings on the surface 0.29 eV (31%) too low and the 3 recombinations 0.28 eV (22%) too high. In rev-vdW-DF2, 29 differences between them of over 0.2 eV (0.87 on average) were 58% off, and 86% had the right sign. So rev-vdW-DF2 missed our pass mark (0.2 eV and 25%, with differences under 50% off and 85% right in sign). RPBE met it. Trends between faces are barely tested. No measured case had a halogen, a precursor or a large ligand, or was on Mo or a silicide.", "That check is of clean faces. Among spectators only two values were checked, water's binding among O on Ru and CO's barrier to burning among O on Rh (with 0.44 of a layer, against the measured 0.5), and the mean absolute error was 0.18 eV (20% of the mean size) in rev-vdW-DF2, 0.33 (37%) in r²SCAN+rVV10, 0.18 (21%) in optB88-vdW and 0.27 (30%) in RPBE. These are too few for a pass.", "A lower arrangement may exist. A fragment that is no step's reactant has seldom had such a start.", "Of 161 random states and tops on covered faces, a search twice as long from another seed found one lower by over 0.1 eV for 29 (18%), by 1.12 eV at most, and only a higher one for 25. It found one for 1 of the 2 that had none.", "In 14 random cases with no spin in the narrower cells, VASP's r²SCAN+rVV10 gave the saddles' heights over their two ends within 0.008 eV of this program's on average (1.0% of their mean size), and 0.04 eV at worst."], "outcome": "The top is a saddle that was converged on DFT's forces, with a negative curvature along its mode. DFT relaxations from its two sides gave the structures before and after it. Those could stop at 0.05 eV/Å, so either may be a shelf and no true minimum.", "top_above_the_reactants_eV": {"covered": {"rev-vdW-DF2": 1.12, "r²SCAN+rVV10": 1.29, "optB88-vdW": 1.12, "RPBE": 1.24, "range": "0.17 eV, 14% of their mean size (0.17 eV without RPBE)"}, "clean": {"rev-vdW-DF2": 1.21, "r²SCAN+rVV10": 1.24, "optB88-vdW": 1.27, "RPBE": 1.36}}, "top_above_the_free_molecule_eV": {"covered": {"rev-vdW-DF2": 0.21, "r²SCAN+rVV10": 0.32, "optB88-vdW": 0.19, "RPBE": 0.97, "range": "0.78 eV, 185% of their mean size (0.13 eV without RPBE)", "signs": "agree"}, "clean": {"rev-vdW-DF2": 0.03, "r²SCAN+rVV10": -0.06, "optB88-vdW": 0.1, "RPBE": 0.72}}, "top_above_the_products_eV": {"covered": {"rev-vdW-DF2": 1.43, "r²SCAN+rVV10": 1.61, "optB88-vdW": 1.36, "RPBE": 1.48, "range": "0.25 eV, 17% of their mean size (0.25 eV without RPBE)"}, "clean": {"rev-vdW-DF2": 1.39, "r²SCAN+rVV10": 1.48, "optB88-vdW": 1.39, "RPBE": 1.38}}, "reaction_energy_eV": {"covered": {"rev-vdW-DF2": -0.31, "r²SCAN+rVV10": -0.32, "optB88-vdW": -0.24, "RPBE": -0.24, "range": "0.08 eV, 29% of their mean size (0.08 eV without RPBE)", "signs": "agree"}, "clean": {"rev-vdW-DF2": -0.18, "r²SCAN+rVV10": -0.24, "optB88-vdW": -0.12, "RPBE": -0.01}}, "rise_of_the_top_from_the_clean_face_eV": {"rev-vdW-DF2": 0.18, "r²SCAN+rVV10": 0.38, "optB88-vdW": 0.09, "RPBE": 0.25, "range": "0.29 eV, 129% of their mean size (0.29 eV without RPBE)", "signs": "agree"}, "rates": {"about": "By transition-state theory, at kT/h over the highest in free energy of the top and the two sides, with no tunnelling, diffusion or count of equivalent paths. Where two fragments meet, a constant is per site, and is to be multiplied by both coverages. The adsorbate's atoms vibrate harmonically on a rigid slab, with imaginary modes and those under 50 cm⁻¹ raised to that, which understates the entropy of what is loosely bound. They leave out the layer's own vibrations and the entropy of its arrangements.", "°C": [200, 300, 400], "forward": {"rev-vdW-DF2_zero_point_change_to_the_top_eV": -0.25, "rev-vdW-DF2_prefactor_over_the_top_at_300_°C_per_s": "7.3e+12", "log10_rate_constant_per_s": {"rev-vdW-DF2": [3.5, 5.2, 6.5], "r²SCAN+rVV10": [1.7, 3.7, 5.2], "optB88-vdW": [3.6, 5.2, 6.5], "RPBE": [2.3, 4.2, 5.6], "range": [1.9, 1.5, 1.3], "range_without_RPBE": [1.9, 1.5, 1.3]}}, "backward": {"rev-vdW-DF2_zero_point_change_to_the_top_eV": -0.09, "rev-vdW-DF2_prefactor_over_the_top_at_300_°C_per_s": "2.9e+13", "log10_rate_constant_per_s": {"rev-vdW-DF2": [-0.9, 1.7, 3.5], "r²SCAN+rVV10": [-2.8, 0.1, 2.2], "optB88-vdW": [-0.2, 2.3, 4.0], "RPBE": [-1.5, 1.2, 3.1], "range": [2.6, 2.2, 1.8], "range_without_RPBE": [2.6, 2.2, 1.8]}}, "from_the_gas": {"about": "Of an ideal gas that is trapped at every collision, and then either leaves or takes this step, on 15 sites a nm². It assumes a free way to where the path begins, which may be a ready hole in the layer, so the real chance may be orders of magnitude lower.", "collisions_per_site_and_s_at_10_Pa": [20000.0, 18000.0, 16000.0], "log10_chance_per_collision_if_the_way_in_is_free": {"rev-vdW-DF2": [-3.6, -3.4, -3.2], "r²SCAN+rVV10": [-4.7, -4.3, -4.0], "optB88-vdW": [-3.4, -3.2, -3.0], "RPBE": [-11.8, -10.1, -8.9], "range": [8.4, 6.9, 5.9], "range_without_RPBE": [1.3, 1.1, 1.0]}}}, "in_rev-vdW-DF2": {"apart": {"NH3*": "N to 1 Ru", "H*": "H to 3 Ru", "NH2*": "N to 2 Ru"}, "along_the_path": {"before": {"eV_against_the_top_on_the_structures_mesh": -1.02, "parting_N1–H2_Å": 1.03, "bonded": "N to 1 Ru"}, "top": {"eV_against_the_top_on_the_structures_mesh": 0.0, "parting_N1–H2_Å": 1.55, "bonded": "N to 1 Ru; H to 2 Ru"}, "after": {"eV_against_the_top_on_the_structures_mesh": -0.76, "parting_N1–H2_Å": 2.86, "bonded": "N to 1 Ru; H to 3 Ru"}}, "at_the_top": {"bonds_to_the_slab_Å": {"N1–Ru(s)": [2.08], "H2–Ru(s)": [1.91, 1.94]}, "own_bonds_Å": {"N1–H3": 1.02, "N1–H4": 1.02}, "bader_charge_e": -0.29, "bader_charges_e": {"N1": -1.01, "H2": 0.01, "H3": 0.36, "H4": 0.35}, "work_function_eV": {"the_layer_alone": 3.68, "with_it": 3.85}, "wavenumbers_cm-1": "1124i 121 163 411 429 512 615 806 884 1456 3343 3459", "to_the_nearest_spectators_Å": ["H4–H(l) 2.42", "N1–H(l) 2.54", "H3–H(l) 3.77"], "structure_Å": "N1 0.00 0.00 1.90; H2 -1.18 0.72 1.19; H3 -0.47 -0.72 2.45; H4 0.42 0.71 2.50; Ru(s) 0.56 -0.33 -0.08; Ru(s) -2.18 -0.30 -0.13; Ru(s) -0.83 2.05 -0.14; H(l) 1.10 3.01 2.25; H(l) 2.31 -0.95 2.38; H(l) 1.39 -3.96 2.93"}}, "notes": ["Some of the clean face's values are from a cell of another width."], "doubts": ["The barrier to getting through the layer from the gas has no estimate here, and may be what limits this step."], "run_times": ["a search for a fragment's layers with the learned potential PET-MAD (226 atoms): 4,389 s on 16 vCPUs (AMD EPYC).", "anneals by molecular dynamics, and relaxations with a learned potential, and not DFT (142 atoms): 111 s on one shared H100.", "relaxations with a learned potential, and not DFT (142 atoms): 1 s on one shared H100.", "rev-vdW-DF2 relaxation of a slab in our DFT code, 4 runs (142 atoms): 220 to 379 s each on 16 vCPUs (AMD EPYC).", "rev-vdW-DF2 single point on a slab in our DFT code, with a search for lower electronic states, 3 runs (142 to 146 atoms): 130 to 1,079 s each on 16 vCPUs (AMD EPYC, Intel Xeon).", "a search for a fragment's poses with the learned potential PET-MAD (104 atoms): 155 s on 16 vCPUs (Intel Xeon).", "a search for a step's saddles with the learned potential PET-MAD, 2 runs (104 to 146 atoms): 928 to 1,601 s each on 16 vCPUs (AMD EPYC, Intel Xeon).", "a search for a fragment's poses among spectators with the learned potential PET-MAD (146 atoms): 733 s on 16 vCPUs (Intel Xeon).", "rev-vdW-DF2 search for a saddle and its ends in our DFT code, with the learned potential PET-MAD choosing the steps (146 atoms): 6,876 s on 16 vCPUs (Intel Xeon).", "r²SCAN+rVV10 single point on a slab in our DFT code, with a search for lower electronic states, 2 runs (142 to 146 atoms): 298 to 359 s each on 16 vCPUs (AMD EPYC).", "optB88-vdW single point on a slab in our DFT code, with a search for lower electronic states, 2 runs (142 to 146 atoms): 106 to 121 s each on 16 vCPUs (AMD EPYC).", "RPBE single point on a slab in our DFT code, with a search for lower electronic states, 2 runs (142 to 146 atoms): 69 to 100 s each on 16 vCPUs (AMD EPYC).", "rev-vdW-DF2 force constants of an adsorbate by finite differences in our DFT code (146 atoms): 1,875 s on 16 vCPUs (Intel Xeon)."]}